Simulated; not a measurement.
{"series": "The resistivity of foreign atoms on the Pt site of PtAl", "what_changes": "the foreign element", "about": "These values are gathered from the members' own records, and the series may have further members that aren't given here. A pair of members is compared in the methods that have both. The methods disagree on it if two put it in opposite orders, each by more than any stated margin, and it's otherwise too close to tell if one is within that margin. Signs are counted likewise. A percentage is null where the mean size is within the margin. Agreement between methods doesn't show that they're right.", "quantities": [{"quantity": "the added resistivity in the dilute limit, in µΩ·cm per at.%, as a mean over directions", "methods_and_checks": ["The cold residual resistivity of a lone relaxed defect, by plane-wave PAW DFT, with no spin–orbit coupling. This method passed its lab check on elemental metals. The main method differed from the measured residual resistivities of 67 solutes and vacancies, in 12 elemental metals, by 30% on average, where our limit for passing is 35%. The 6 vacancies were off by a factor of 1.6 on average (5 too high), and the 12 solutes in cobalt by a factor of 1.6 on average (11 too low). The worst was a magnetic solute, too low by a factor of 4.9 in r²SCAN, but within a quarter in three other functionals. The main method differed from 6 less certain values, among them Ru's only two, by a factor of 2.3 on average. We found no measurement for Rh, Ir or a compound."], "members": [{"member": "C bound to a vacancy on the Pt site", "note": "Defects add very much in this crystal, as they do in semimetals. The value is only the slope at vanishing concentration, with the pure, cold crystal's Fermi level. A whole at.% would shift and blur the bands, and may add far less, as it may at room temperature.", "r²SCAN": 159.0, "PBEsol": 159.0, "RPBE": 121.0, "LAK": 165.0}, {"member": "N bound to a vacancy on the Pt site", "note": "Defects add very much in this crystal, as they do in semimetals. The value is only the slope at vanishing concentration, with the pure, cold crystal's Fermi level. A whole at.% would shift and blur the bands, and may add far less, as it may at room temperature. A host atom has moved 0.96 Å from its site, so the name says only how the defect began, and the method is less reliable for it.", "r²SCAN": 188.0, "PBEsol": 183.0, "RPBE": 139.0, "LAK": 200.0}, {"member": "O bound to a vacancy on the Pt site", "note": "Defects add very much in this crystal, as they do in semimetals. The value is only the slope at vanishing concentration, with the pure, cold crystal's Fermi level. A whole at.% would shift and blur the bands, and may add far less, as it may at room temperature.", "r²SCAN": 185.0, "PBEsol": 187.0, "RPBE": 131.0, "LAK": 191.0}, {"member": "Cl bound to a vacancy on the Pt site", "note": "Defects add very much in this crystal, as they do in semimetals. The value is only the slope at vanishing concentration, with the pure, cold crystal's Fermi level. A whole at.% would shift and blur the bands, and may add far less, as it may at room temperature. In PBEsol the program warns that the defect's disturbance fills the supercell.", "r²SCAN": 265.0, "PBEsol": 261.0, "RPBE": 148.0, "LAK": 278.0}], "agreement": {"margin": 0.1, "all methods": {"on_each_member's_sign": {"agree": 4, "disagree": 0}, "on_each_pair's_order": {"agree": 5, "disagree": 1}}, "PBEsol against r²SCAN": {"on_each_member's_sign": {"agree": 4, "disagree": 0}, "on_each_pair's_order": {"agree": 5, "disagree": 1}, "mean_difference": -1.75, "mean_absolute_difference_as_percent_of_the_mean_size": 1.4, "mean_absolute_difference_in_changes_between_members_as_percent_of_their_mean_size": 7.8}, "RPBE against r²SCAN": {"on_each_member's_sign": {"agree": 4, "disagree": 0}, "on_each_pair's_order": {"agree": 6, "disagree": 0}, "mean_difference": -64.5, "mean_absolute_difference_as_percent_of_the_mean_size": 32.4, "mean_absolute_difference_in_changes_between_members_as_percent_of_their_mean_size": 75.4}, "LAK against r²SCAN": {"on_each_member's_sign": {"agree": 4, "disagree": 0}, "on_each_pair's_order": {"agree": 6, "disagree": 0}, "mean_difference": 9.25, "mean_absolute_difference_as_percent_of_the_mean_size": 4.6, "mean_absolute_difference_in_changes_between_members_as_percent_of_their_mean_size": 8.4}}}]}